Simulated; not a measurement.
{"formula": "HgC4N3H5Cl2", "space_group": "P2_1/m", "property": "effective masses", "method": {"name": "r²SCAN+rVV10 without spin–orbit coupling or phonons, as the bare bands' conductivity masses, averaged over each edge's carriers at 300 K", "program": "The DFT code and BoltzTraP2 26.3.1", "known_error": "In our tests against HSE06 with spin–orbit coupling, r²SCAN's mean masses were 8% off for the electrons of 12 semiconductors and 13% off for the holes of nine, which were mostly too light."}, "notes": ["A carrier's mass is the harmonic mean over directions.", "The distance to the next band is the least at one k-point, among the states within 0.1 eV of the edge.", "Coordinates of k are in the reciprocal axes of the conventional cell.", "The remaining notes are on the crystal's structure and ground state.", "The gap in r²SCAN+rVV10 is typically 20 to 30% too narrow, by our tests."], "caution": "Some of these results are doubtful; see the notes after them.", "structure": {"cell": {"a": 3.756, "b": 13.801, "c": 7.025, "beta": 96.64}, "sites": [["Hg", "2a", 0, 0, 0], ["C", "2e", 0.0674, 0.25, 0.083], ["C", "2e", 0.8635, 0.25, 0.4391], ["C", "4f", 0.0861, 0.6646, 0.6581], ["N", "2e", 0.1791, 0.25, 0.9094], ["N", "4f", 0.012, 0.1636, 0.1656], ["H", "2e", 0.7842, 0.25, 0.582], ["H", "4f", 0.128, 0.5946, 0.5943], ["H", "4f", 0.2663, 0.1872, 0.8559], ["Cl", "4f", 0.4781, 0.555, 0.2532]], "relaxed_in": "r²SCAN+rVV10", "starting_structure": "a measured one from the Crystallography Open Database"}, "values": {"electron_mass_mₑ": 1.1, "electron_masses_by_direction_mₑ": {"normal to the bc plane": 0.81, "along c": 1.2, "along b": 1.6}, "electron_density_of_states_mass_mₑ": 1.1, "effective_density_of_conduction_states_at_300_K_per_cm3": 2.9e+19, "conduction_bottom_at": "Γ", "distance_to_the_next_conduction_band_eV": 0.03, "hole_mass_mₑ": 1.7, "hole_masses_by_direction_mₑ": {"along b": 0.79, "at 21° from [101]": 3.5, "at 13° from [10−1]": 6.3}, "hole_density_of_states_mass_mₑ": 2.6, "effective_density_of_valence_states_at_300_K_per_cm3": 1.1e+20, "valence_top_at": "Γ", "distance_to_the_next_valence_band_eV": 0.0}, "ground_state": {"method": "r²SCAN+rVV10", "program": "dft", "energy_above_hull_meV_per_atom": 184, "magnetic_order": "none"}, "notes_on_the_results": {"notes": ["HSE06 puts the valence top at zone-boundary point k = (0.5, 0.5, 0), so the holes' masses may differ from these."]}, "run_times": {"this_property": ["r²SCAN+rVV10 single point with band energies, 6 runs (30 atoms, 36 k-points): from 10 s (bands at 57 k-points) to 23 s (bands at 320 k-points) on 16 vCPUs (AMD EPYC), summing to 1.7 min.", "BoltzTraP2, band interpolation and Boltzmann transport (30 atoms, 6 bands, 726 irreducible k-points): 22 s on 4 vCPUs (AMD EPYC).", "Together these used 29 vCPU-minutes."]}}